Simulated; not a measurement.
{"formula": "Rb2PtSb2", "space_group": "Cmcm", "property": "effective masses", "method": {"name": "r²SCAN+rVV10 without spin–orbit coupling or phonons, as the bare bands' conductivity masses, averaged over each edge's carriers at 300 K", "program": "The DFT code and BoltzTraP2 26.3.1", "known_error": "In our tests against HSE06 with spin–orbit coupling, r²SCAN's mean masses were 8% off for the electrons of 12 semiconductors and 13% off for the holes of nine, which were mostly too light."}, "notes": ["A carrier's mass is the harmonic mean over directions.", "The distance to the next band is the least at one k-point, among the states within 0.1 eV of the edge.", "Spin–orbit coupling on its heavy atoms can change the masses markedly.", "Values are capped at 50 mₑ. A heavier mass is only rough, and the interpolation's noise can make it far too light.", "Coordinates of k are in the reciprocal axes of the conventional cell.", "The remaining notes are on the crystal's structure and ground state.", "Without spin–orbit coupling, a narrow gap in r²SCAN+rVV10 of a compound of Sb, Te, Hg or Tl can be too wide as well as too narrow."], "caution": "Some of these results are doubtful; see the notes after them.", "values": {"electron_mass_mₑ": 0.33, "electron_masses_by_direction_mₑ": {"along a": 0.13, "along c": 0.93, "along b": 3.8}, "electron_density_of_states_mass_mₑ": 1.9, "effective_density_of_conduction_states_at_300_K_per_cm3": 6.4e+19, "conduction_bottom_at": "near k = (0.49, 0.01, 0)", "distance_to_the_next_conduction_band_eV": 0.0, "hole_mass_mₑ": 2.5, "hole_masses_by_direction_mₑ": {"along c": 0.86, "along a": 21, "along b": "over 50"}, "hole_density_of_states_mass_mₑ": 9.6, "effective_density_of_valence_states_at_300_K_per_cm3": 7.5e+20, "valence_top_at": "zone-boundary point k = (0.5, 0.5, 0)", "distance_to_the_next_valence_band_eV": 0.04}, "structure": {"cell": {"a": 7.169, "b": 14.69, "c": 6.63}, "sites": [["Rb", "4c", 0, 0.1962, 0.25], ["Rb", "4c", 0, 0.5994, 0.25], ["Pt", "4a", 0, 0, 0], ["Sb", "8g", 0.196, 0.8951, 0.25]], "relaxed_in": "r²SCAN+rVV10", "starting_structure": "a calculated one from the Alexandria database"}, "ground_state": {"method": "r²SCAN+rVV10", "program": "dft", "energy_above_hull_meV_per_atom": 0, "magnetic_order": "none"}, "notes_on_the_results": {"notes": ["The conduction band comes within 0.02 eV of its bottom at the zone-boundary point k = (0.5, 0.5, 0) too.", "Holes, whose edge lies at the zone-boundary point k = (0.5, 0.5, 0): 0.86 mₑ along c, 20.7 along a and over 270 along b, with a harmonic mean of 2.46. Their density-of-states mass, with all bands and valleys, is 9.60 mₑ. At the edge's own wavevector, the next band lies 0.08 eV lower. Among the states within 0.1 eV of the edge, that vertical distance falls to about 0.04 eV.", "HSE06 puts the valence top at zone-boundary point k = (0, 1, 0.5), so the holes' masses may differ from these."]}, "run_times": {"this_property": ["r²SCAN+rVV10 single point with band energies, 6 runs (10 atoms, 90 k-points): from 10 s (bands at 36 k-points) to 22 s (bands at 320 k-points) on 16 vCPUs (Intel Xeon), summing to 1.8 min.", "r²SCAN+rVV10 single point with band energies (10 atoms, 90 k-points, bands at 2 k-points): 20 s on 4 vCPUs (Intel Xeon).", "BoltzTraP2, band interpolation and Boltzmann transport (10 atoms, 6 bands, 738 irreducible k-points): 19 s on 4 vCPUs (AMD EPYC).", "Together these used 31 vCPU-minutes."]}}